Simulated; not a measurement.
{"formula": "SnCl2", "space_group": "Pnma", "property": "relaxed structure and ground state", "method": {"name": "PBE", "program": "VASP 6.6.1", "in_general": "The crystal is relaxed with density functional theory in VASP, a plane-wave PAW code, using PBE, a GGA functional, with spin. DFT starts from a learned potential's guess (PET-MAD or PET-OMat) where that lies near the starting structure, and from the starting structure too where the guess goes far. A few collinear magnetic orders are tried wherever a moment survives, and the relaxation keeps the starting symmetry unless such an order lowers it. All this is at 0 K, for perfectly ordered crystals, without zero-point energy, spin–orbit coupling, a Hubbard U or long-range dispersion forces. VASP gives the energies, forces and stresses, and our own optimiser moves the atoms and the cell, with the stress corrected for the finite cutoff."}, "structure": {"cell": {"a": 8.134, "b": 4.293, "c": 10.602}, "sites": [["Sn", "4c", 0.228, 0.25, 0.0423], ["Cl", "4c", 0.0064, 0.25, 0.8634], ["Cl", "4c", 0.1448, 0.25, 0.4103]], "relaxed_in": "PBE", "starting_structure": "a measured one from the Crystallography Open Database", "before_relaxation": {"space_group": "Pnma", "cell": {"a": 7.793, "b": 4.43, "c": 9.207}, "sites": [["Sn", "4c", 0.231, 0.25, 0.074], ["Cl", "4c", 0.022, 0.25, 0.845], ["Cl", "4c", 0.144, 0.25, 0.425]]}}, "values": {"volume_Å3_per_atom": 30.85, "density_g_per_cm3": 3.4, "formation_energy_eV_per_atom": -1.038, "band_gap_eV": 3.13, "least_direct_gap_eV": 3.17, "magnetic_order": "none"}, "measured": ["Measured at an unlisted temperature: a = 7.793 Å, b = 4.430 Å and c = 9.207 Å (Acta Crystallographica 14, 1002, 1961; COD 2310517). The relaxed volume is 16.5% larger. In the measured cell, the relaxed fractional coordinates put every atom within 0.30 Å of its measured place."], "notes_on_the_results": {"notes": ["Relaxed SnCl₂: space group Pnma, 12 atoms in the primitive cell, 30.85 Å³ per atom, 3.40 g/cm³", "Neighbours: Sn has 5 Cl (1 at 2.62, 2 at 2.76 and 2 at 3.04 Å) [1 more Cl at 3.43 Å]. Cl1 has 3 Sn (1 at 2.62 and 2 at 3.04 Å). Cl2 has 2 Sn at 2.76 Å (102° apart).", "The strongest bonds, judged by their lengths, form chains, and the shortest contact between those is Sn–Cl at 3.04 Å.", "Formation energy: −1.038 eV per atom, from grey Sn (space group Fd-3m) and Cl₂ molecules.", "Magnetism: no moments survive from a start with parallel spins.", "Band gap (PBE): 3.13 eV, indirect, from a point near k = (0, 0.29, 0) to the zone-boundary point k = (0.5, 0, 0.5). The least direct gap is 3.17 eV, at a point near k = (0.44, 0, 0.33). Here k is in the reciprocal axes of the conventional cell."]}, "run_times": {"this_calculation": ["VASP, PBE single point (12 atoms, 16 k-points, spin-polarised, light settings): 41 s on 16 vCPUs (Intel Xeon).", "The learned potential PET-OMat, finite-difference Hessian to precondition DFT's relaxation, 3 runs (12 atoms): 11 to 12 s each on 4 vCPUs (AMD EPYC), summing to 34 s.", "VASP, PBE relaxation, 3 runs (12 atoms): from 85 s (16 k-points, 3 steps) to 2.9 min (16 k-points, 7 steps) on 16 vCPUs (AMD EPYC), summing to 7.0 min.", "VASP, PBE single point with band energies (12 atoms, 36 k-points, bands at 98 k-points): 3.4 min on 16 vCPUs (AMD EPYC).", "Together these used 3.0 vCPU-hours."]}}